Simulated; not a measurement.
{"formula": "ZnS", "space_group": "F-43m", "property": "a dopant's or impurity's charge states, levels and formation energy", "of": {"defect": "Si on S's site"}, "series": ["Guests on S's site in ZnS (F-43m)", "Si on S's site in different crystals"], "results": {"r²SCAN": {"method": {"name": "r²SCAN supercell at one k-point, searched from several starting structures in PBEsol, corrected for its size, and set against HSE06's band edges, with the energies of the states that are stable or nearly so from a larger supercell of 128 atoms", "program": "VASP 6.6.1 for the supercells and the alignment of the band edges, and our DFT code for the host's permittivities, gap in HSE06 and competing phases, with our own scripts for the search, the relaxations and the size correction", "known_error": "As it's run here, against 16 measured levels of s and p elements on a site (12 in Si or Ge), this method was 0.09 eV off on average, or 7% of the gap (34% at worst), where guessing mid-gap is 31% off. That passed our mark. It gave no value for 2 more. The tests of the method as it's run here weren't blind: the calculation, and our rules for which values count, were refined after results on those cases had been seen, though nothing was fitted to them. Localised holes have come out as much as 0.8 eV too deep, which for Zn in Ga₂O₃ was 108% of the measured depth. Formation energies were checked only for 8 interstitial 3d metals in Si, and were 0.43 eV (16%) from measured ones on average, and mostly too low.", "formation_energies": "They are VASP's, all raised by 0.03 eV, which is our DFT code's difference from it on single points at a charge of 0, each with its own elements. That is because VASP's PAW files here are lighter."}, "values": {"host_band_gap_in_HSE06_eV": 3.38, "stable_charges": [4, 2, 1, 0, -1, -2], "further_charges_may_be_stable": true, "transition_levels": [{"charges": "+4/+2", "above_valence_band_eV": 0.55, "below_conduction_band_eV": 2.83}, {"charges": "+2/+1", "above_valence_band_eV": 0.62, "below_conduction_band_eV": 2.75}, {"charges": "+1/0", "above_valence_band_eV": 1.03, "below_conduction_band_eV": 2.34}, {"charges": "0/-1", "above_valence_band_eV": null, "below_conduction_band_eV": null}, {"charges": "-1/-2", "rests_on": "the carrier's orbital in the distorted cell without it, which avoids self-interaction", "above_valence_band_eV": 2.63, "below_conduction_band_eV": 0.75, "kind": "hole localised at the defect"}], "formation_energy_with_fermi_level_at_valence_band_top_eV": {"+4": 0.16, "+3": 0.73, "+2": 1.25, "+1": 1.87, "0": 2.91, "-1": 4.69, "-2": 7.32}, "formation_energy_with_fermi_level_in_mid_gap_eV": 2.91, "growth_for_these_energies": {"favours_the_defect": "most", "chemical_potentials_from_elements_at_0_K_eV": {"Si": 0.0, "S": -1.97}, "in_equilibrium_with": ["elemental Si", "elemental Zn"]}, "unpaired_electrons": {"+4": 0, "+2": null, "+1": null, "0": 2, "-1": 1, "-2": 0}}, "bader_charges": {"method": "Bader's partition of r²SCAN's density in our DFT code, on VASP's structures and spins, in units of e. They are usually much smaller than formal charges.", "by_the_cell's_charge": {"+4": {"guest": 1.31, "atom_that_it_replaces": -0.97, "nearest_neighbours": [{"element": "S", "count": 3, "mean_charge": -1.09, "in_the_perfect_crystal": -0.97}]}, "+2": {"guest": 0.71, "atom_that_it_replaces": -0.97, "nearest_neighbours": [{"element": "Zn", "count": 2, "mean_charge": 0.71, "in_the_perfect_crystal": 0.97}, {"element": "S", "count": 2, "mean_charge": -1.07, "in_the_perfect_crystal": -0.97}]}, "+1": {"guest": -0.12, "atom_that_it_replaces": -0.97, "nearest_neighbours": [{"element": "Zn", "count": 4, "mean_charge": 0.81, "in_the_perfect_crystal": 0.97}]}, "0": {"guest": -0.22, "atom_that_it_replaces": -0.97, "nearest_neighbours": [{"element": "Zn", "count": 4, "mean_charge": 0.74, "in_the_perfect_crystal": 0.97}]}, "−2": {"guest": -0.22, "atom_that_it_replaces": -0.97, "nearest_neighbours": [{"element": "Zn", "count": 4, "mean_charge": 0.54, "in_the_perfect_crystal": 0.97}]}}}, "second_code": {"method": "Our DFT code repeated the stable states in r²SCAN as single points on VASP's structures and spins, with its own PAW files and its own energies of the elements. It then searched each for a lower electronic state, with the spin free and the atoms held. The structures, the band edges, any change in a larger supercell and any hydrogen-like estimate are taken from the first calculation, so those aren't checked. For a localised carrier only the closed shell at its structure was repeated, since its energy is taken from that.", "levels_above_valence_band": {"(+4/+2)": {"VASP_eV": 0.55, "dft_eV": 0.56, "difference_as_percent_of_the_gap": 0.5}, "(+2/+1)": {"VASP_eV": 0.62, "dft_eV": 0.64, "difference_as_percent_of_the_gap": 0.6}, "(+1/0)": {"VASP_eV": 1.03, "dft_eV": 1.05, "difference_as_percent_of_the_gap": 0.4}, "(−1/−2)": {"VASP_eV": 2.63, "dft_eV": 2.61, "difference_as_percent_of_the_gap": -0.6}}, "formation_energy_from_the_elements_in_mid_gap": {"VASP_eV": 4.84, "dft_eV": 4.87, "difference_as_percent": 0.7}, "search_by_charge": {"+4": "It found no state more than 0.05 eV lower.", "+2": "It found no state more than 0.05 eV lower.", "+1": "It found no state more than 0.05 eV lower.", "0": "It found no state more than 0.05 eV lower.", "−2": "It found no state more than 0.05 eV lower."}}}, "HSE06": {"method": {"name": "HSE06 supercell at one k-point, with the atoms relaxed from where r²SCAN left them after a search in PBEsol, and corrected for its size, with r²SCAN's changes of energy in a larger supercell of 128 atoms", "program": "Our DFT code, after the semilocal runs in VASP 6.6.1, with our own scripts for the search, the relaxations and the size correction", "known_error": "As it's run here, against 18 measured levels of s and p elements on a site (13 in Si or Ge), this method was 0.08 eV off on average, or 9% of the gap (36% at worst), and mostly too high, where guessing mid-gap is 32% off. That passed our mark. The tests of the method as it's run here weren't blind: the calculation, and our rules for which values count, were refined after results on those cases had been seen, though nothing was fitted to them. It usually binds a localised hole less deeply than the study in r²SCAN does."}, "values": {"host_band_gap_eV": 3.38, "stable_charges": [4, 2, 1, 0, -1, -2], "further_charges_may_be_stable": true, "transition_levels": [{"charges": "+4/+2", "above_valence_band_eV": 0.59, "below_conduction_band_eV": 2.79}, {"charges": "+2/+1", "above_valence_band_eV": 0.93, "below_conduction_band_eV": 2.45}, {"charges": "+1/0", "above_valence_band_eV": 1.13, "below_conduction_band_eV": 2.25}, {"charges": "0/-1", "above_valence_band_eV": 1.87, "below_conduction_band_eV": 1.51}, {"charges": "-1/-2", "above_valence_band_eV": 2.61, "below_conduction_band_eV": 0.77}], "capture_of_a_carrier": {"charge_before": -1, "captures": "hole", "zero_phonon_line_eV": 1.87, "relaxation_energy_eV": 0.47, "mean_phonon_energy_meV": 26, "huang_rhys_factor": 18.3, "classical_barrier_to_nonradiative_capture_eV": 1.03, "emission_peak_if_radiative_eV": 1.39, "emission_width_at_300_K_eV": 0.38}}}, "DD-RSH-CAM": {"method": {"name": "DD-RSH-CAM supercell at one k-point, with the atoms relaxed from where r²SCAN left them after a search in PBEsol, and corrected for its size, with r²SCAN's changes of energy in a larger supercell of 128 atoms", "program": "Our DFT code, after the semilocal runs in VASP 6.6.1, with our own scripts for the search, the relaxations and the size correction", "known_error": "As it's run here, against 16 measured levels of s and p elements on a site (13 in Si or Ge), this method was 0.10 eV off on average, or 10% of the gap (42% at worst), and mostly too high, where guessing mid-gap is 31% off. That passed our mark. It gave no value for 2 more. The tests of the method as it's run here weren't blind: the calculation, and our rules for which values count, were refined after results on those cases had been seen, though nothing was fitted to them. Localised holes have come out over 1 eV too deep, which for Li in MgO is over 150% of the measured depth."}, "values": {"host_band_gap_eV": 4.09, "stable_charges": [4, 2, 1, 0, -1, -2], "further_charges_may_be_stable": true, "transition_levels": [{"charges": "+4/+2", "above_valence_band_eV": 1.05, "below_conduction_band_eV": 3.05}, {"charges": "+2/+1", "above_valence_band_eV": 1.34, "below_conduction_band_eV": 2.75}, {"charges": "+1/0", "above_valence_band_eV": 1.61, "below_conduction_band_eV": 2.48}, {"charges": "0/-1", "above_valence_band_eV": 2.36, "below_conduction_band_eV": 1.74}, {"charges": "-1/-2", "above_valence_band_eV": 3.15, "below_conduction_band_eV": 0.94}]}}}, "formation_energy_from_the_elements_in_mid_gap": {"about": "The guest comes from its element at 0 K, and any atom that it replaces returns to its own, so no compound limits their chemical potentials. The Fermi level is in the middle of HSE06's gap, and each method has its own lowest charge there. The elements have r²SCAN's structures and magnetic orders in each method, but for weak moments and moves worth under 0.05 eV, and any change that r²SCAN found in a larger supercell is added in each. Unless it's noted otherwise, the r²SCAN and rev-vdW-DF2 values are VASP's, shifted by our DFT code's difference from it on single points in r²SCAN. The HSE06 value comes from the same code and supercells as its levels, with no dispersion forces. The rev-vdW-DF2 value comes from single points in VASP on r²SCAN's structures and spins, at each charge within 0.5 eV of the lowest in r²SCAN. HSE06's and rev-vdW-DF2's formation energies haven't been checked against measurements.", "r²SCAN": {"program": "VASP, shifted towards our DFT code", "charge": 0, "energy_eV": 4.87}, "HSE06": {"program": "our DFT code", "charge": 0, "energy_eV": 5.1, "by_charge_with_fermi_level_at_valence_band_top_eV": {"+4": 1.87, "+2": 3.04, "+1": 3.97, "0": 5.1, "−1": 6.96, "−2": 9.57}}, "rev-vdW-DF2": {"program": "VASP, shifted towards our DFT code", "charge": 0, "energy_eV": 4.57}, "agreement": {"on_the_sign": "they agree", "spread_eV": 0.53, "spread_as_percent_of_the_mean_size": 11}}, "explaining_quantities": {"about": "These are for the first supercell, and the charges that came out stable, except those whose energy is only an estimate. Each functional relaxes from the last one's structure, and stops once it's predicted to gain under 8 meV more (16 in r²SCAN, after its first step), so distances may be a few hundredths of an Å off its own minimum, or still the last one's. One k-point can split bonds that should be equal, by as much as 6% for a soft centre in a narrow gap, and so a splitting of that size doesn't show a real distortion. A guest's move off its site may be false too. Orbitals are Kohn–Sham ones at the supercell's one k-point, which misses the band edges, and count from that functional's own valence-band top with no correction for the cell's charge, so they aren't transition levels. The nearest atoms needn't all be bonded.", "host_band_edges_on_r²SCAN's_structure_with_the_mean_potentials_aligned": {"r²SCAN": {"valence_band_top_eV": 0.0, "conduction_band_bottom_eV": 2.7}, "HSE06": {"valence_band_top_eV": -0.45, "conduction_band_bottom_eV": 2.92}}, "host_static_permittivity_in_r²SCAN_principal_values": [8.5, 8.5, 8.5], "r²SCAN": {"moments_and_shares": "within VASP's atomic spheres", "nearest_atoms_of_the_replaced_atom_Å": {"Zn": [2.33, 2.33, 2.34, 2.34]}, "by_charge": {"+4": {"nearest_atoms_Å": {"S": [2.28, 2.3, 2.31], "Zn": [2.81]}, "guest_off_its_site_Å": 1.98, "largest_move_of_a_host_atom_Å": 0.52, "the_cell's_moment_μB": 0, "highest_filled_orbital": {"eV": -0.17, "percent_on_the_guest": 0}, "lowest_empty_orbital": {"eV": 1.95, "percent_on_the_guest": 27}}, "+2": {"is_settled": false, "nearest_atoms_Å": {"Zn": [2.28, 2.37], "S": [2.29, 2.38]}, "guest_off_its_site_Å": 1.44, "largest_move_of_a_host_atom_Å": 0.63, "the_cell's_moment_μB": 0, "highest_filled_orbital": {"eV": 0.49, "percent_on_the_guest": 24}, "lowest_empty_orbital": {"eV": 2.51, "percent_on_the_guest": 23}}, "+1": {"is_settled": false, "no_atom_moved_in_this_functional": true, "nearest_atoms_Å": {"Zn": [2.49, 2.49, 2.51, 2.52]}, "guest_off_its_site_Å": 0.02, "largest_move_of_a_host_atom_Å": 0.17, "the_cell's_moment_μB": 3, "moment_on_the_guest_μB": 0.59, "highest_filled_orbital": {"eV": 0.19, "percent_on_the_guest": 19}, "lowest_empty_orbital": {"eV": 0.92, "percent_on_the_guest": 31}}, "0": {"no_atom_moved_in_this_functional": true, "nearest_atoms_Å": {"Zn": [2.32, 2.35, 2.46, 2.46]}, "guest_off_its_site_Å": 0.05, "largest_move_of_a_host_atom_Å": 0.12, "the_cell's_moment_μB": 2, "moment_on_the_guest_μB": 0.38, "highest_filled_orbital": {"eV": 0.54, "percent_on_the_guest": 27}, "lowest_empty_orbital": {"eV": 1.4, "percent_on_the_guest": 28}}, "-1": {"nearest_atoms_Å": {"Zn": [2.27, 2.27, 2.35, 2.35]}, "guest_off_its_site_Å": 0.07, "largest_move_of_a_host_atom_Å": 0.16, "percent_of_the_trapped_carrier_on_the_guest": 27}, "-2": {"no_atom_moved_in_this_functional": true, "nearest_atoms_Å": {"Zn": [2.25, 2.26, 2.26, 2.26]}, "guest_off_its_site_Å": 0.05, "largest_move_of_a_host_atom_Å": 0.11, "the_cell's_moment_μB": 0, "highest_filled_orbital": {"eV": 1.67, "percent_on_the_guest": 24}, "lowest_empty_orbital": {"eV": 3.74, "percent_on_the_guest": 0}}}}, "HSE06": {"moments_and_shares": "Hirshfeld's and Voronoi's, in our DFT code", "nearest_atoms_of_the_replaced_atom_Å": {"Zn": [2.33, 2.33, 2.34, 2.34]}, "by_charge": {"+4": {"nearest_atoms_Å": {"S": [2.26, 2.28, 2.29], "Zn": [2.81]}, "guest_off_its_site_Å": 2.01, "largest_move_of_a_host_atom_Å": 0.51, "the_cell's_moment_μB": 0, "highest_filled_orbital": {"eV": -0.21, "percent_on_the_guest": 0}, "lowest_empty_orbital": {"eV": 2.66, "percent_on_the_guest": 18}}, "+2": {"nearest_atoms_Å": {"S": [2.28, 2.35], "Zn": [2.31, 2.39]}, "guest_off_its_site_Å": 1.47, "largest_move_of_a_host_atom_Å": 0.63, "the_cell's_moment_μB": 0, "highest_filled_orbital": {"eV": 0.73, "percent_on_the_guest": 31}, "lowest_empty_orbital": {"eV": 3.34, "percent_on_the_guest": 24}}, "+1": {"nearest_atoms_Å": {"Zn": [2.54, 2.54, 2.56, 2.57]}, "guest_off_its_site_Å": 0.01, "largest_move_of_a_host_atom_Å": 0.23, "the_cell's_moment_μB": 3, "moment_on_the_guest_μB": 1.4, "highest_filled_orbital": {"eV": 0.29, "percent_on_the_guest": 32}, "lowest_empty_orbital": {"eV": 1.81, "percent_on_the_guest": 41}}, "0": {"nearest_atoms_Å": {"Zn": [2.34, 2.37, 2.5, 2.51]}, "guest_off_its_site_Å": 0.08, "largest_move_of_a_host_atom_Å": 0.14, "the_cell's_moment_μB": 2, "moment_on_the_guest_μB": 0.86, "highest_filled_orbital": {"eV": 0.78, "percent_on_the_guest": 36}, "lowest_empty_orbital": {"eV": 2.21, "percent_on_the_guest": 38}}, "-1": {"nearest_atoms_Å": {"Zn": [2.29, 2.29, 2.38, 2.38]}, "guest_off_its_site_Å": 0.09, "largest_move_of_a_host_atom_Å": 0.17, "the_cell's_moment_μB": 1, "moment_on_the_guest_μB": 0.41, "highest_filled_orbital": {"eV": 1.28, "percent_on_the_guest": 34}, "lowest_empty_orbital": {"eV": 2.65, "percent_on_the_guest": 36}}, "-2": {"no_atom_moved_in_this_functional": true, "nearest_atoms_Å": {"Zn": [2.25, 2.26, 2.26, 2.26]}, "guest_off_its_site_Å": 0.05, "largest_move_of_a_host_atom_Å": 0.11, "the_cell's_moment_μB": 0, "highest_filled_orbital": {"eV": 1.81, "percent_on_the_guest": 33}, "lowest_empty_orbital": {"eV": 4.47, "percent_on_the_guest": 1}}}}, "DD-RSH-CAM": {"moments_and_shares": "Hirshfeld's and Voronoi's, in our DFT code", "nearest_atoms_of_the_replaced_atom_Å": {"Zn": [2.33, 2.33, 2.34, 2.34]}, "by_charge": {"+4": {"nearest_atoms_Å": {"S": [2.24, 2.26, 2.27], "Zn": [2.8]}, "guest_off_its_site_Å": 2.02, "largest_move_of_a_host_atom_Å": 0.47, "the_cell's_moment_μB": 0, "highest_filled_orbital": {"eV": -0.22, "percent_on_the_guest": 0}, "lowest_empty_orbital": {"eV": 3.31, "percent_on_the_guest": 17}}, "+2": {"nearest_atoms_Å": {"S": [2.27, 2.32], "Zn": [2.33, 2.41]}, "guest_off_its_site_Å": 1.47, "largest_move_of_a_host_atom_Å": 0.64, "the_cell's_moment_μB": 0, "highest_filled_orbital": {"eV": 0.95, "percent_on_the_guest": 33}, "lowest_empty_orbital": {"eV": 3.98, "percent_on_the_guest": 23}}, "+1": {"nearest_atoms_Å": {"Zn": [2.57, 2.57, 2.58, 2.59]}, "guest_off_its_site_Å": 0.01, "largest_move_of_a_host_atom_Å": 0.25, "the_cell's_moment_μB": 3, "moment_on_the_guest_μB": 1.47, "highest_filled_orbital": {"eV": 0.39, "percent_on_the_guest": 37}, "lowest_empty_orbital": {"eV": 2.56, "percent_on_the_guest": 43}}, "0": {"nearest_atoms_Å": {"Zn": [2.35, 2.38, 2.51, 2.52]}, "guest_off_its_site_Å": 0.07, "largest_move_of_a_host_atom_Å": 0.15, "the_cell's_moment_μB": 2, "moment_on_the_guest_μB": 0.9, "highest_filled_orbital": {"eV": 1.01, "percent_on_the_guest": 39}, "lowest_empty_orbital": {"eV": 2.93, "percent_on_the_guest": 40}}, "-1": {"nearest_atoms_Å": {"Zn": [2.3, 2.3, 2.38, 2.38]}, "guest_off_its_site_Å": 0.11, "largest_move_of_a_host_atom_Å": 0.18, "the_cell's_moment_μB": 1, "moment_on_the_guest_μB": 0.43, "highest_filled_orbital": {"eV": 1.52, "percent_on_the_guest": 37}, "lowest_empty_orbital": {"eV": 3.41, "percent_on_the_guest": 38}}, "-2": {"nearest_atoms_Å": {"Zn": [2.27, 2.27, 2.27, 2.27]}, "guest_off_its_site_Å": 0.05, "largest_move_of_a_host_atom_Å": 0.09, "the_cell's_moment_μB": 0, "highest_filled_orbital": {"eV": 2.1, "percent_on_the_guest": 36}, "lowest_empty_orbital": {"eV": 5.23, "percent_on_the_guest": 1}}}}}, "structure": {"host": {"relaxed_in": "r²SCAN", "relaxed_by": "our DFT code", "cell": {"a": 5.39}, "sites": [["Zn", "4a", 0, 0, 0], ["S", "4c", 0.25, 0.25, 0.25]], "starting_structure": "a measured one from the Crystallography Open Database"}, "defect_in_r²SCAN": {"supercell_vectors_Å": [[-8.085, 0.0, 8.085], [0.0, 8.085, 8.085], [-8.085, 8.085, 0.0]], "the_16_nearest_atoms_from_the_guest_by_charge_Å": {"+4": [["S", 1.44, -1.05, 1.43], ["S", 1.51, 1.42, -1.01], ["S", -0.99, 1.44, 1.51], ["Zn", -2.76, 0.34, 0.41], ["Zn", 0.44, 0.36, -2.8], ["Zn", 0.48, -2.94, 0.46], ["Zn", 0.25, 3.12, 0.24], ["Zn", 0.23, 0.18, 3.17], ["Zn", 3.18, 0.17, 0.21], ["S", -3.8, 1.49, -1.18], ["S", -1.17, 1.49, -3.82], ["S", -3.79, -1.23, 1.59], ["S", 1.61, -1.24, -3.82], ["S", -1.16, -3.91, 1.59], ["S", 1.61, -3.92, -1.17], ["S", -1.13, 4.22, -1.15]], "+2, not settled": [["Zn", -0.44, 0.02, -2.24], ["S", -1.27, 0.73, 1.77], ["Zn", 2.12, -0.58, 0.88], ["S", -1.49, -1.83, -0.32], ["Zn", -0.62, 2.79, 0.99], ["Zn", -3.1, -0.48, 0.78], ["S", 1.07, -2.06, 2.39], ["Zn", -0.27, -3.33, 1.0], ["Zn", -0.23, -0.56, 3.56], ["S", 0.92, -1.64, -3.18], ["S", 3.6, -1.74, -0.52], ["S", -1.98, 1.01, -3.46], ["S", 3.51, 0.86, 2.07], ["S", -1.82, 3.7, -0.64], ["Zn", 2.65, 2.51, -2.03], ["Zn", 2.26, -3.06, -1.87]], "+1, not settled": [["Zn", 1.45, 1.43, -1.44], ["Zn", -1.44, 1.43, 1.45], ["Zn", -1.44, -1.46, -1.44], ["Zn", 1.45, -1.46, 1.45], ["S", -0.01, 2.69, -2.71], ["S", -2.71, 2.69, -0.01], ["S", 2.71, 2.69, 0.02], ["S", 0.02, 2.69, 2.71], ["S", -2.7, 0.0, -2.7], ["S", 2.7, 0.0, 2.71], ["S", 2.71, -0.03, -2.71], ["S", -2.71, -0.03, 2.71], ["S", 0.02, -2.73, -2.7], ["S", -2.7, -2.73, 0.02], ["S", 2.71, -2.73, -0.02], ["S", -0.02, -2.73, 2.71]], "0": [["Zn", 1.38, -1.23, 1.4], ["Zn", -1.41, -1.21, -1.43], ["Zn", 1.37, 1.45, -1.44], ["Zn", -1.43, 1.45, 1.39], ["S", 2.69, -2.65, 0.01], ["S", -2.71, -2.64, -0.03], ["S", 0.01, -2.65, 2.7], ["S", -0.03, -2.65, -2.71], ["S", 2.69, 0.02, -2.72], ["S", -2.72, 0.02, 2.7], ["S", 2.68, 2.74, -0.01], ["S", 0.0, 2.74, 2.69], ["S", -2.72, 2.74, -0.02], ["S", -0.03, 2.75, -2.73], ["S", 2.74, 0.06, 2.74], ["S", -2.77, 0.07, -2.77]], "-1": [["Zn", -1.32, -1.27, -1.34], ["Zn", 1.32, -1.27, 1.34], ["Zn", 1.26, 1.53, -1.27], ["Zn", -1.26, 1.52, 1.27], ["S", 2.66, 0.11, -2.66], ["S", -2.66, 0.11, 2.66], ["S", 2.72, -2.66, 0.01], ["S", -2.72, -2.66, -0.01], ["S", 0.0, -2.67, -2.73], ["S", 0.0, -2.67, 2.73], ["S", -2.72, 0.04, -2.72], ["S", 2.72, 0.04, 2.72], ["S", -2.72, 2.8, -0.02], ["S", 2.72, 2.8, 0.03], ["S", -0.03, 2.8, -2.72], ["S", 0.03, 2.8, 2.72]], "-2": [["Zn", 1.32, 1.26, -1.31], ["Zn", 1.29, -1.34, 1.28], ["Zn", -1.29, -1.34, -1.28], ["Zn", -1.32, 1.27, 1.33], ["S", 0.02, 2.68, -2.72], ["S", -2.72, 2.68, 0.02], ["S", -2.71, -0.06, -2.7], ["S", 2.73, 2.68, -0.01], ["S", -0.01, 2.68, 2.73], ["S", 2.71, -0.06, 2.71], ["S", 2.73, -0.05, -2.73], ["S", -2.73, -0.05, 2.74], ["S", 0.0, -2.76, -2.71], ["S", 0.0, -2.76, 2.72], ["S", -2.72, -2.76, 0.01], ["S", 2.72, -2.76, 0.01]]}}}, "notes": {"on all the methods": ["Charges from +4 to −2 were calculated, in a supercell of 54 atoms whose images lie 11.4 Å apart. There, at one mean-value k-point, away from Γ, VASP relaxed 91 defect structures with PBEsol, and then, with r²SCAN, the best at each charge that the defect held. A relaxation stops, often at its first step in the second functional, once it is predicted to gain under 4 meV more in the first or 8 meV in the second (16 after its first step), and that gain is counted. One that runs out of steps may have up to 50 meV left. The size correction (after Kumagai and Oba) uses a static permittivity of 8.5. Of the structures in PBEsol, 52 began from random distortions, at charges of +4, +3, +2, +1, 0, −1 and −2. Where PBEsol left other forms near the best there, the lowest few were relaxed in r²SCAN too. Last, six in PBEsol began from the best structure of a nearby charge. That stage, with its finds carried to nearby charges, lowered the first supercell's own state by 0.09 eV at +2. Since the first supercell's size can decide between close structures, one more of them, at a charge of +4, was relaxed in r²SCAN in a larger one too. No clearly lower state came of that.", "No charge more positive than +4 was calculated, though it may reach one, so a level may be missing, and the formation energy too high.", "Only the nearest neighbours are listed, so longer bonds may be left out.", "Every value leaves out spin–orbit coupling, which in r²SCAN narrows the host's gap by 0.02 eV (1%).", "The host was relaxed with its symmetry kept. On a coarser k-mesh that both codes took, VASP's gap with the supercell's PAW files differs from our DFT code's in HSE06 by −0.023 eV (−0.7%), and in DD-RSH-CAM by −0.018 eV (−0.4%).", "DD-RSH-CAM's share of exact exchange comes from the electronic permittivity in r²SCAN, and wasn't made self-consistent. Fitted to the screening in the random-phase approximation on r²SCAN's bands, its inverse range is 1.30 Å⁻¹.", "The search can still miss a lower structure. In 91 settled defects of a random sample, twelve further random starting structures at each charge that they held lowered the least energy at some Fermi level by over 0.1 eV in 11, in r²SCAN's first supercell. The median of those falls was 0.4 eV (17% of the gap), and the largest 1.9 eV. Counting unstable charges too, 27 of 424 states fell by over 0.1 eV. This record's values include no such further random structures.", "At a charge of +2, the stage with random starts replaced the search's earlier state, for a gain of under 0.5 eV. That earlier state didn't go on to any larger supercell or hybrid, where it could be the lower. ", "To scale any error here, 0.1 eV is 3% of this crystal's gap in HSE06. The tests and other runs of ours that the methods' notes cite mostly used earlier builds of the programs."], "on r²SCAN": ["Aligned by the mean electrostatic potential, HSE06's valence-band top lies 0.45 eV below r²SCAN's, and its conduction-band bottom 0.22 eV above r²SCAN's, whose gap is 2.70 eV with the supercell's settings. Unless it is said below, a deep level stays put while those edges move, so its depth changes by that edge's shift.", "With r²SCAN, VASP also relaxed the states that are stable or nearly so in a larger supercell, of 128 atoms whose images lie 15.2 Å apart, and corrected them likewise. That changed their energies by −0.05 eV at +4, −0.01 eV at +3, +0.05 eV at +2, −0.01 eV at +1, +0.09 eV at 0, +0.04 eV at −1, +0.07 eV at −1 with the hole trapped and −0.10 eV at −2. The results include those changes, while the structures and the relaxation that follows a capture are the first cell's. Any other charge takes the change of the nearest one that was repeated without a trapped carrier. Counting from the valence-band top, the first cell alone gave (+4/+2) at 0.49 eV; (+2/+1) at 0.69 eV; (+1/0) at 0.93 eV; (0/−1) unsettled at 1.80 eV; (−1/−2) at 2.80 eV. A still larger cell might move (+1/0) and (−1/−2) by up to as much again, either way.", "The level (+4/+2) takes more than one electron at once, but there the charge +3 lies 0.03 eV higher, so near that a negative U isn't shown. The level (0/−1) isn't settled, since if the localised hole comes out too deep, it comes out too near the valence band. The crossing (0/−2) doesn't depend on that, and lies 2.21 eV above the valence-band top. At the level (−1/−2) the hole is localised on and around one Si (one with 4 Zn neighbours). Its energy is taken from the orbital that it empties, in the distorted cell with that orbital filled, since r²SCAN would spread it out, and moves with the valence-band top from r²SCAN to HSE06.", "At a charge of −2, it has 4 Zn at 2.26 Å, where S had 4 Zn at 2.33 Å. At a charge of 0, with two unpaired electrons and 34% of the atoms' spin on one Si, it has 4 Zn at 2.32 to 2.46 Å, where S had 4 Zn at 2.33 Å. At a charge of +1, with three unpaired electrons and 37% of the atoms' spin on one Si, it has 4 Zn at 2.50 Å, where S had 4 Zn at 2.33 Å. At a charge of +2, it has 2 Zn at 2.28 to 2.37 Å and 2 S at 2.29 to 2.38 Å, where S had 4 Zn at 2.33 Å (of which 2 Zn are now 3.03 to 4.18 Å away), and lies 1.4 Å off the site. At a charge of +4, it has 3 S at 2.28 to 2.31 Å, where S had 4 Zn at 2.33 Å (of which 4 Zn are now 2.81 to 4.78 Å away), and lies 2.0 Å off the site. At a charge of −1 the defect has the localised hole. 27% of its orbital is on one Si, with 34% in all on two Zn and 18% in all on two S nearby. The Si's 4 bonds to Zn, of 2.26 Å, lengthen by between 0.01 and 0.09 Å.", "Of that relaxation, 0.12 eV is the correction for the cell's size, mostly for the ions' polarisation beyond it. The motion and its forces are only those within the cell. By the forces that set off that motion, the phonons' mean energy is 28 meV, and so the Huang–Rhys factor is 17. That makes the band 0.27 eV wide at half its height in the cold, and 0.39 eV at 300 K. The two states' parabolas cross 1.8 eV up, which is the classical barrier to capture without light. Any error in HSE06's gap passes into these energies. Stiff modes rule the phonons' mean energy, so the Huang–Rhys factor is a lower bound. In our tests of an earlier version of this method in GaN, emission peaks were 0.15 to 0.9 eV too low, or 4 to 26% of its gap.", "The spin isn't settled, since in the first supercell, with two unpaired electrons the charge of +2 lies only about 0.12 eV higher than with none; and with one unpaired electron the charge of +1 lies only about 0.04 eV higher than with three.", "These numbers aren't settled, and are only for information. Counted from the valence-band top, the runs put the level (0/−1) at 1.79 eV.", "The size correction reaches 2.8 eV in the first supercell, so the energy at a charge of +4 and +3 is less sure. In GaN, two holes that spread as far over their neighbours as this one still came out about 0.2 eV too deep, or 6% of its gap, in the larger supercell. HSE06 often makes so wide a gap too narrow, by a few tenths of an eV or, in the widest, by over 2 eV, so levels may lie further from one edge or both than is given, and one just inside the true gap may be missed. The edges' error also passes into the formation energies of charged states, and of those with a shallow or localised carrier.", "The chemical potentials rest on energies at 0 K in r²SCAN, by our DFT code, of the elements, the host and any competing phases, each relaxed within its symmetry and searched for lower magnetic states in small cells. Those phases were picked from lists of known and predicted crystals by earlier calculations and learned potentials' estimates, so one may have been missed. Unmeasured cells that seem to be only the host with a little of the guest weren't counted.", "At a charge of +4 it has moved so far that it is really an interstitial beside a vacancy."], "on HSE06": ["Our DFT code then relaxed the perfect cell and ten of the defect's structures in HSE06, on the same lattice. The perfect cell's atoms hardly moved. The valence-band top is the perfect cell's highest level, moved by HSE06's step from its k-point to the true top, and the gap of 3.4 eV is HSE06's by our DFT code.", "At each structure's end our DFT code searched for a lower electronic state, with the net spin free. The atoms were held in that search, so it can miss a state that is lower only once they have moved. For the states that count it found none more than 0.03 eV lower.", "With r²SCAN, VASP also relaxed the states that are stable or nearly so in a larger supercell, of 128 atoms whose images lie 15.2 Å apart, and corrected them likewise. That changed their energies by −0.05 eV at +4, −0.01 eV at +3, +0.05 eV at +2, −0.01 eV at +1, +0.09 eV at 0, +0.07 eV at −1 and −0.10 eV at −2. HSE06 wasn't run in that cell, and its energies at those charges are given the same changes. A still larger cell might move a level by up to as much again, either way. Any other charge takes the change of the nearest one that was repeated without a trapped carrier. Where its own hole is spread and not trapped, that state takes the change of the one without it.", "As the Fermi level rises through the gap, the defect's charge goes from +4 to +2, then +1, then 0, then −1, then −2. (+4/+2) lies 0.59 eV above the valence-band top and 2.79 eV below the conduction-band bottom.", "Counting from the valence-band top, the study from r²SCAN's energies, in the same gap, has (+4/+2) at 0.55 eV; (+2/+1) at 0.62 eV; (+1/0) at 1.03 eV; (0/−1) unsettled at 1.79 eV; (−1/−2) at 2.63 eV. That study's energy at a charge of −1 isn't plain r²SCAN's, whose self-interaction tends to spread a carrier. The trapped hole's energy is taken from its orbital, as calculated in the same structure without that carrier.", "At a charge of −2, it has 4 Zn at 2.26 Å, where S had 4 Zn at 2.33 Å. At a charge of −1, with one unpaired electron and 40% of the atoms' spin on one Si, it has 4 Zn at 2.29 to 2.38 Å, where S had 4 Zn at 2.33 Å. At a charge of +1, with three unpaired electrons and 47% of the atoms' spin on one Si, it has 4 Zn at 2.55 Å, where S had 4 Zn at 2.33 Å. At a charge of +2, it has 2 S at 2.28 to 2.35 Å and 2 Zn at 2.31 to 2.39 Å, where S had 4 Zn at 2.33 Å (of which 2 Zn are now 3.05 to 4.19 Å away), and lies 1.5 Å off the site.", "The defect's own relaxation in HSE06 gained 0.01 eV at +4, 0.01 eV at +3, 0.02 eV at +2, 0.03 eV at +1, 0.01 eV at 0, 0.01 eV at −1 and 0.00 eV at −2. With self-interaction taken out, the study in r²SCAN traps a hole 2.63 eV from the valence-band top, at a charge of −1. Methods can differ by half an eV or more on such a carrier, even on one structure.", "The atoms then move, by 3.7 amu^½ Å in mass-weighted distance, and give 0.47 eV to phonons, so the emission peaks at 1.39 eV. Of that relaxation, 0.13 eV is the correction for the cell's size, mostly for the ions' polarisation beyond it. The motion and its forces are only those within the cell. By the forces that set off that motion, the phonons' mean energy is 26 meV, and so the Huang–Rhys factor is 18. That makes the band 0.26 eV wide at half its height in the cold, and 0.38 eV at 300 K. The two states' parabolas cross 1.0 eV up, which is the classical barrier to capture without light. Any error in HSE06's gap passes into these energies. Stiff modes rule the phonons' mean energy, so the Huang–Rhys factor is a lower bound. This hybrid's light, as it's calculated here, wasn't checked against measurement.", "The charge +1 is stable by only 0.10 eV, which is within this method's error, so it may not be stable at all. HSE06 often makes so wide a gap too narrow, by a few tenths of an eV or, in the widest, by over 2 eV, so levels may lie further from one edge or both than is given, and one just inside the true gap may be missed."], "on DD-RSH-CAM": ["Our DFT code then relaxed the perfect cell and ten of the defect's structures in DD-RSH-CAM, on the same lattice. The perfect cell's atoms hardly moved. The valence-band top is the perfect cell's highest level, moved by DD-RSH-CAM's step from its k-point to the true top, and the gap of 4.1 eV is DD-RSH-CAM's by our DFT code. DD-RSH-CAM's share of exact exchange falls from 100% at short range to 18% at long range, which is the inverse of the crystal's electronic permittivity, and is half way between at 0.4 Å.", "At each structure's end our DFT code searched for a lower electronic state, with the net spin free. The atoms were held in that search, so it can miss a state that is lower only once they have moved. For the states that count it found none more than 0.03 eV lower.", "With r²SCAN, VASP also relaxed the states that are stable or nearly so in a larger supercell, of 128 atoms whose images lie 15.2 Å apart, and corrected them likewise. That changed their energies by −0.05 eV at +4, −0.01 eV at +3, +0.05 eV at +2, −0.01 eV at +1, +0.09 eV at 0, +0.07 eV at −1 and −0.10 eV at −2. DD-RSH-CAM wasn't run in that cell, and its energies at those charges are given the same changes. A still larger cell might move a level by up to as much again, either way. Any other charge takes the change of the nearest one that was repeated without a trapped carrier. Where its own hole is spread and not trapped, that state takes the change of the one without it.", "As the Fermi level rises through the gap, the defect's charge goes from +4 to +2, then +1, then 0, then −1, then −2. (+4/+2) lies 1.05 eV above the valence-band top and 3.05 eV below the conduction-band bottom.", "Counting from the valence-band top, the study from r²SCAN's energies, in HSE06's gap of 3.4 eV, has (+4/+2) at 0.55 eV; (+2/+1) at 0.62 eV; (+1/0) at 1.03 eV; (0/−1) unsettled at 1.79 eV; (−1/−2) at 2.63 eV. That study's energy at a charge of −1 isn't plain r²SCAN's, whose self-interaction tends to spread a carrier. The trapped hole's energy is taken from its orbital, as calculated in the same structure without that carrier.", "At a charge of −2, it has 4 Zn at 2.27 Å, where S had 4 Zn at 2.33 Å. At a charge of −1, with one unpaired electron and 42% of the atoms' spin on one Si, it has 4 Zn at 2.30 to 2.38 Å, where S had 4 Zn at 2.33 Å. At a charge of 0, with two unpaired electrons and 45% of the atoms' spin on one Si, it has 4 Zn at 2.35 to 2.52 Å, where S had 4 Zn at 2.33 Å. At a charge of +1, with three unpaired electrons and 49% of the atoms' spin on one Si, it has 4 Zn at 2.58 Å, where S had 4 Zn at 2.33 Å. At a charge of +2, it has 2 S at 2.27 to 2.32 Å and 2 Zn at 2.33 to 2.41 Å, where S had 4 Zn at 2.33 Å (of which 2 Zn are now 3.01 to 4.15 Å away), and lies 1.5 Å off the site.", "The defect's own relaxation in DD-RSH-CAM gained 0.04 eV at +4, 0.04 eV at +3, 0.06 eV at +2, 0.05 eV at +1, 0.03 eV at 0, 0.03 eV at −1 and 0.01 eV at −2. With self-interaction taken out, the study in r²SCAN traps a hole 2.63 eV from the valence-band top, at a charge of −1. Methods can differ by half an eV or more on such a carrier, even on one structure.", "Of that relaxation, 0.13 eV is the correction for the cell's size, mostly for the ions' polarisation beyond it. The motion and its forces are only those within the cell. By the forces that set off that motion, the phonons' mean energy is 26 meV, and so the Huang–Rhys factor is 20. That makes the band 0.27 eV wide at half its height in the cold, and 0.40 eV at 300 K. The two states' parabolas cross 1.7 eV up, which is the classical barrier to capture without light. Any error in DD-RSH-CAM's gap passes into these energies. Stiff modes rule the phonons' mean energy, so the Huang–Rhys factor is a lower bound. This hybrid's light, as it's calculated here, wasn't checked against measurement."]}, "run_times": ["HSE06 single point, with a search for lower states, in our DFT code, 2 runs (54 atoms): 116 to 152 s each on 8 vCPUs (AMD EPYC).", "HSE06 relaxation, with a search for lower states, in our DFT code, 12 runs (54 atoms): 53 to 1,288 s each on 8 vCPUs (AMD EPYC, Intel Xeon).", "HSE06 band edges of the host in our DFT code (2 atoms): 4 s on 16 vCPUs (AMD EPYC).", "DD-RSH-CAM single point, with a search for lower states, in our DFT code, 2 runs (54 atoms): 165 to 342 s each on 8 vCPUs (AMD EPYC, Intel Xeon).", "DD-RSH-CAM relaxation, with a search for lower states, in our DFT code, 12 runs (54 atoms): 70 to 1,391 s each on 8 vCPUs (AMD EPYC, Intel Xeon).", "DD-RSH-CAM band edges of the host in our DFT code (2 atoms): 7 s on 16 vCPUs (AMD EPYC).", "HSE06 single point of a reference in our DFT code, 2 runs (2 to 32 atoms): 7 to 44 s each on 8 vCPUs (AMD EPYC).", "r²SCAN single point, with a search for lower states, in our DFT code, 7 runs (54 atoms): 29 to 119 s each on 8 vCPUs (AMD EPYC, Intel Xeon).", "r²SCAN single point of a reference in our DFT code, 2 runs (2 to 32 atoms): 2 to 5 s each on 8 vCPUs (AMD EPYC)."]}